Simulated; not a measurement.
{"formula": "Ba2NbOS3", "space_group": "Immm", "property": "band gap", "method": {"name": "HSE06, without phonons or spin–orbit coupling", "program": "dft", "known_error": "We have no test on such magnets, and in our tests on 44 magnetic insulators of 3d metals HSE06 missed the measured gap by 0.7 eV on average."}, "notes": ["Whether the gap is direct is judged in the zone of the magnetic cell, which is twice as large as the crystal's primitive cell and folds its bands.", "An atomic sphere holds only a third to three quarters of a 4d or 5d ion's spin."], "caution": "Some of these results are doubtful; see the notes after them.", "values": {"band_gap_eV": 0.29, "gap_type": "indirect", "least_direct_gap_eV": 0.5, "sizes_of_the_largest_moments_within_atomic_spheres_μB": {"Nb": 0.4}}, "structure": {"cell": {"a": 4.045, "b": 4.954, "c": 16.284}, "sites": [["Ba", "4i", 0, 0, 0.3537], ["Nb", "2a", 0, 0, 0], ["O", "2b", 0, 0.5, 0.5], ["S", "2d", 0.5, 0, 0.5], ["S", "4i", 0, 0, 0.1588]], "relaxed_in": "r²SCAN", "starting_structure": "a calculated one from the Alexandria database"}, "ground_state": {"method": "r²SCAN", "program": "dft", "energy_above_hull_meV_per_atom": 56, "band_gap_eV": 0.0, "magnetic_order": "antiferromagnetic"}, "notes_on_the_results": {"notes": ["HSE06 can hold up moments and open a false gap in a compound of a 4d or 5d metal that is really a metal, as many ruthenates and molybdates are.", "The remaining notes are on the crystal's structure and ground state.", "Only some starts reach its moments, and DFT often gives such a metal moments that the real one lacks, so this one's may not be real."]}, "run_times": {"this_property": ["HSE06 single point with band energies, 2 runs (14 atoms, 60 k-points, bands at 5 k-points, spin-polarised): 44 to 69 s each on 16 vCPUs (AMD EPYC).", "HSE06 single point with band energies (14 atoms, 60 k-points, bands at 5 k-points, spin-polarised): 44 s on 32 vCPUs (AMD EPYC).", "PBEsol+U single point, 2 runs (14 atoms, 10 k-points, spin-polarised): 7 to 8 s each on 4 vCPUs (AMD EPYC).", "PBEsol+U search for the lowest filling of the orbitals (14 atoms, 10 k-points, spin-polarised, light settings): 33 s on 4 vCPUs (AMD EPYC).", "Together these used 57 vCPU-minutes."]}}